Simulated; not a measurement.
{"formula": "SrFeRhP2", "space_group": "I-4m2", "property": "altermagnetism and spin splitting", "method": {"name": "r²SCAN", "program": "dft", "known_error": "Its classing of a given order agreed with a second analysis for all 137 antiferromagnets in our tests, so it is as sure as the calculated order and structure."}, "notes": ["In the calculated order, spins are opposed in all of the Fe–Fe pairs at 3.98 Å and in none at 5.62 Å. The real crystal's pattern can be another.", "The remaining notes are on the crystal's structure and ground state.", "r²SCAN puts the magnetic metals Cr, Fe and Co too low in energy beside many of their compounds, so one that has been made can seem unstable, most of all where that element is among its competing phases.", "r²SCAN can give a metal moments that are too large, or that the real one lacks, and can choose the wrong order."], "structure": {"cell": {"a": 3.975, "c": 11.474}, "sites": [["Sr", "2a", 0, 0, 0], ["Fe", "2c", 0, 0.5, 0.25], ["Rh", "2d", 0, 0.5, 0.75], ["P", "4e", 0, 0, 0.3514]], "relaxed_in": "r²SCAN", "starting_structure": "a calculated one from the Open Quantum Materials Database"}, "values": {"is_altermagnet": false, "largest_spin_moment_within_a_sphere_μB": 2.29}, "ground_state": {"method": "r²SCAN", "program": "dft", "energy_above_hull_meV_per_atom": 45, "magnetic_order": "antiferromagnetic"}, "notes_on_the_results": {"notes": ["It isn't an altermagnet, since a translation takes one spin's atoms to the other's, which makes the two spins' bands the same at every k-point. None of the orders that were searched is one."]}}